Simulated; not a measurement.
{"formula": "K3PrDy2Te6", "space_group": "C2/m", "property": "band gap", "method": {"name": "HSE06, without phonons or spin–orbit coupling, but for the values that name the coupling", "program": "our DFT code", "known_error": "In our tests on six semiconductors with 4f electrons in the core, HSE06's gap was narrower than the measured one, mostly an edge of absorption, by 0.35 eV on average and by up to 0.6."}, "notes": ["HSE06's band edges were sought on its k-mesh, at points where the ground state's bands lie at or near their edges, and where its own levels pointed to a narrower gap. So a place that symmetry doesn't fix is usually taken from those bands, and is only rough.", "Real 4f levels can lie within the gap, and absorb light below it.", "Coordinates of k are in the reciprocal axes of the conventional cell.", "The remaining notes are on the crystal's structure and ground state.", "Pr and Dy are calculated as trivalent, with their 4f electrons held in the core, so those moments and levels are left out. Their PAW files are pslibrary's, regenerated with an added f projector that was set by agreement with VASP.", "The ground state's values with spin–orbit coupling are our DFT code's without it, plus the changes that VASP finds in r²SCAN, since our DFT code can't add it with our PAW files that hold 4f electrons in the core."], "caution": "The crystal's structure or ground state is in some doubt; see the notes after the results.", "values": {"band_gap_eV": 1.89, "gap_type": "indirect", "valence_top_at": "Γ", "conduction_bottom_at": "zone-boundary point k = (0, 1, 0)", "least_direct_gap_eV": 2.53, "least_direct_gap_at": "near k = (0, 0.84, 0)", "band_gap_with_spin_orbit_eV": 1.59, "least_direct_gap_with_spin_orbit_eV": 2.4}, "structure": {"cell": {"a": 7.806, "b": 13.522, "c": 8.513, "beta": 107.82}, "sites": [["K", "2a", 0, 0, 0], ["K", "4g", 0, 0.3365, 0], ["Pr", "2d", 0, 0.5, 0.5], ["Dy", "4h", 0, 0.1672, 0.5], ["Te", "4i", 0.2282, 0, 0.7133], ["Te", "8j", 0.243, 0.3286, 0.7145]], "relaxed_in": "r²SCAN+rVV10", "starting_structure": "a calculated one from the Alexandria database"}, "ground_state": {"method": "r²SCAN+rVV10", "program": "our DFT code", "energy_above_hull_meV_per_atom": 3, "band_gap_eV": 1.53, "band_gap_with_spin_orbit_eV": 1.23, "magnetic_order_without_4f_moments": "none"}, "notes_on_the_results": {"notes": ["The gap with spin–orbit coupling is HSE06's, less the 0.30 eV that the coupling takes from the gap in VASP's r²SCAN on this structure. That is only an estimate, and may be too wide, since VASP's band edges weren't searched for. The least direct gap with it is estimated in the same way. The coupling can't be added in our DFT code, since our PAW files with 4f electrons in the core are only scalar-relativistic.", "The remaining notes are on the crystal's structure and ground state.", "The ground state's band edges weren't searched for again with spin–orbit coupling, so its gap with that may be too wide."]}, "run_times": {"this_property": ["Our DFT code, HSE06 single point with band energies (12 atoms, 3×3×3 k-mesh, bands at 8 k-points): 2.4 min on 16 vCPUs (AMD EPYC)."]}}